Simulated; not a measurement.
{"formula": "NdHO", "space_group": "P4/nmm", "property": "pair of antisites", "of": {"defect": "H and O on each other's sites", "charge": 0}, "method": {"name": "r²SCAN supercell, relaxed in a fixed cell", "program": "our DFT code", "known_error": "It wasn't checked against measurement; in our tests larger cells changed it by up to 0.52 eV, and may change it by more where the two atoms aren't neighbours or leave their sites."}, "notes": ["Two nearby atoms of unlike elements, from among H and O, were exchanged in a supercell of 96 atoms that repeats every 11.2 Å, and all atoms were relaxed in the fixed cell.", "Only the neutral defect was calculated, though in a crystal with a gap a charged one may cost less.", "The remaining notes are on the crystal's structure and ground state.", "A real form can lie above another if it is made at high pressure or temperature. DFT can also misrank two forms, as r²SCAN puts rutile above anatase, and hcp Co above bcc.", "Nd is calculated as trivalent, with its 4f electrons held in the core, so their moment and levels are left out. Its PAW file is pslibrary's, regenerated with an added f projector that was set by agreement with VASP.", "The gap in r²SCAN is usually too narrow, but the 4f levels that are left out, above all Pr's and Tb's, can really lie inside a wide gap, and make the real one narrower still."], "caution": "The crystal's structure or ground state is in some doubt; see the notes after the results.", "values": {"energy_to_exchange_two_nearby_atoms_eV": 0.27}, "structure": {"origin_choice": 2, "cell": {"a": 7.894, "c": 5.575}, "sites": [["Nd", "2a", 0.75, 0.25, 0], ["Nd", "2c", 0.25, 0.25, 0.0538], ["Nd", "4e", 0, 0, 0.5], ["O", "8i", 0.25, 0.5147, 0.2561], ["H", "8i", 0.25, 0.0206, 0.7529]], "relaxed_in": "r²SCAN", "starting_structure": "a calculated one from the Materials Project"}, "ground_state": {"method": "r²SCAN", "program": "our DFT code", "energy_above_hull_meV_per_atom": 25, "magnetic_order_without_4f_moments": "none"}, "notes_on_the_results": {"notes": ["The cheapest pair is H–O (2.82 Å), whose exchange takes 0.27 eV.", "The mean distance to the atoms that were nearest to each site goes from 2.50 to 2.47 Å with O on H's site (4 Nd and 2 H, which end at 2.34 to 2.68 Å) and from 2.38 to 2.47 Å with H on O's site (4 Nd).", "The crystal's gap in r²SCAN is 2.35 eV, and the swap leaves no level deep in it, and no free electrons or holes.", "A learned potential (PET-OMat) gave DFT its first guesses, and found no other low minimum by pushing the atoms around this pair, leaving aside any in which it goes back. Also relaxed: H–O (2.78 Å), at the same energy; H–O (2.83 Å), 0.01 eV higher. The relaxation kept any symmetry that the pair has, which may be all that stops its atoms from going back.", "The remaining notes are on the crystal's structure and ground state.", "The crystal lies 25 meV per atom above another structure of this formula, one from our own calculations in space group P-62m."]}, "run_times": {"this_property": ["The learned potential PET-OMat, relaxations of a supercell with an antisite pair (96 atoms, 3 defect positions): 55 s on 16 vCPUs (AMD EPYC).", "Our DFT code, r²SCAN relaxation in a fixed cell, 4 runs (96 atoms, 9 k-points): from 32 s to 90 s (both of those: 4 steps) on 16 vCPUs (Intel Xeon), summing to 3.5 min.", "Our DFT code, r²SCAN single point, 9 runs (96 atoms): from 24 s (16 k-points) to 91 s (9 k-points, spin-polarised) on 16 vCPUs, summing to 10 min.", "Our DFT code, r²SCAN single point, 2 runs (24 atoms): 14 s (36 k-points) and 19 s (64 k-points) on 4 vCPUs (Intel Xeon).", "Together these used 3.9 vCPU-hours.", "Its runs, timed or not, include those on the perfect crystal."]}}